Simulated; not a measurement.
{"formula": "Zr4NbAl3", "space_group": "P4/mmm", "property": "Bader charges", "method": {"name": "r²SCAN, with Bader's analysis of the density", "program": "our DFT code", "known_error": "In our tests on over 100 crystals, our DFT code's and VASP's mean charges of an element differed by 0.01 e in the median, and by about 0.3 e at most, in perchlorates, where our DFT code's match a calculation with all the electrons."}, "notes": ["Sites are numbered by element in the order of the structure's list, and are given only where an element's atoms differ by 0.05 e or more.", "A Bader charge is not an oxidation state: in a salt it's usually smaller, and in an alloy it also counts how the atoms share the space.", "Our own script averages the atoms' charges, and gives any maximum of the density on a bond between two like atoms of a non-metal or metalloid to those atoms.", "Electrons between the atoms, as in an electride, count as an atom's unless the density has a maximum there."], "values": {"mean_charges_e": {"Zr": 0.83, "Nb": -0.68, "Al": -0.88}, "charges_of_unlike_sites_e": {"Al1": -0.83, "Al2": -0.8, "Al3": -1.0}, "mean_basin_volumes_Å3": {"Zr": 17.5, "Nb": 22.5, "Al": 21.3}}, "structure": {"cell": {"a": 4.56, "c": 7.527}, "sites": [["Zr", "4i", 0, 0.5, 0.2467], ["Nb", "1a", 0, 0, 0], ["Al", "1b", 0, 0, 0.5], ["Al", "1c", 0.5, 0.5, 0], ["Al", "1d", 0.5, 0.5, 0.5]], "relaxed_in": "r²SCAN", "starting_structure": "a calculated one from the Alexandria database"}, "ground_state": {"method": "r²SCAN", "program": "our DFT code", "energy_above_hull_meV_per_atom": 84, "magnetic_order": "none"}, "notes_on_the_results": {"notes": ["The remaining notes are on the crystal's structure and ground state.", "Another structure of this formula, one built by analogy with a form of Zr₄NbGa₃, in space group I4/mcm, lies 64 meV per atom below the crystal."]}, "run_times": {"this_property": ["Our DFT code, r²SCAN single point with Bader charges (8 atoms, 576 k-points): 30 s on 4 vCPUs (Intel Xeon)."]}}